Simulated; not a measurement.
{"material": "amorphous Al₀.₈B₀.₂O₁.₅ on GaN", "family": "amorphous insulators on GaN and silicon carbide", "design": {"channel": "GaN", "host": "Al", "guest": "B", "share": 0.2, "nitrogen": 0}, "what": "one periodic stack of amorphous Al₀.₈B₀.₂O₁.₅ and GaN(0001), with two interfaces", "formula": "Al40Ga120B10H18N120O84", "method": "Quenched from the melt with the learned potential PET-MAD, and partly relaxed in r²SCAN with the channel's inner planes held. The barriers use this stack's line-up, HSE06 edges for the channel, and dielectric-dependent PBE0 edges for the vibrating glass. The channel is two mirrored halves, whose backs are capped with hydrogen and face each other across a gap.", "check_against_measurements": {"summary": "Barriers for holes were compared with 18 photoemission values from three groups, mostly of simple oxides on GaN. A change of insulator within one group's values was 0.63 eV off, against 1.03 eV for predicting no change, but among the metal oxides alone it was hardly better than predicting no change. Barriers for electrons failed the same check (1.6 eV off, no better than no change), and oxynitrides, the interface's own dipole and the other properties are unchecked.", "properties": {"barrier for holes": {"bar": "missed, with an error in a change of 0.63 eV, where 0.5 was allowed and predicting no change gives 1.03", "least_change_taken_as_resolved": "0.65 eV"}}, "failed": {"barrier for electrons": "an error in a change of 1.63 eV, against a bar of 0.50 and 1.60 for predicting no change"}}, "known_limit": "Against 12 measured cases on GaN and SiC, ten of this method's conduction edges were within about 0.8 eV, as often high as low. MgO's was about 3 eV too low, and that of an oxide of Al and Ti 1.5 eV too high. So a change in the barrier for electrons between insulators was no better than predicting none.", "caveats": ["By our own rule, a cell is partly crystallised if its cations' strongest Bragg peak is over half a perfect crystal's. Glassy ones have 0.15 to 0.4 of it, and some lie between.", "The hybrid's gaps of these glasses can miss those of real films by about 2 eV either way. Silica's is 9.9 eV against a measured 8.9 (Afanas'ev and Stesmans, 2000), and MgO's barriers on GaN are 2.3 eV for holes and 0.1 for electrons, against a measured 1.2 and 2.8 (Supardan and colleagues, 2019)."], "against_photoemission": "This very pair wasn't compared. In the check's Al₂O₃ on GaN, the insulator's conduction edge over the channel's valence edge is 0.13 eV above the median of 3 series of measurements (whose values span 0.8 eV), and the barrier for holes is within 0.1 eV of the median of 2 series of measurements (whose values span 0.8 eV). This design may miss by another amount.", "quench_ps": 13.8, "partly_crystallised": false, "strongest_bragg_peak_of_the_cations": 0.187, "barriers_ev": {"electrons": 3.832, "holes": 0.697}, "r2scan_gap_at_one_k_point_ev": 1.367, "largest_force_left_ev_angstrom": 0.103, "structure_from_learned_potential": {"lattice_angstrom": [[9.567, 5.524, 0.0], [-9.567, 5.524, 0.0], [0.0, 0.0, 45.556]], "sites_fractional": [["Ga", 0.9938, 0.498, 0.6141], ["Ga", 0.1652, 0.8311, 0.6172], ["Ga", 0.0002, 0.9984, 0.6185], ["Ga", 0.1552, 0.3266, 0.6133], ["Ga", 0.3304, 0.662, 0.614], ["Ga", 0.3287, 0.1687, 0.6157], ["Ga", 0.5008, 0.5001, 0.6129], ["Ga", 0.6658, 0.8307, 0.6154], ["Ga", 0.4941, 0.9929, 0.6137], ["Ga", 0.659, 0.3282, 0.6143], ["Ga", 0.8391, 0.6715, 0.6169], ["Ga", 0.8275, 0.1651, 0.6153], ["N", 0.1639, 0.6644, 0.6015], ["N", 0.3294, 0.0002, 0.6029], ["N", 0.1616, 0.1628, 0.6013], ["N", 0.3275, 0.4939, 0.6017], ["N", 0.4987, 0.829, 0.6008], ["N", 0.4953, 0.331, 0.6004], ["N", 0.6704, 0.6669, 0.6014], ["N", 0.8343, 0.0009, 0.6032], ["N", 0.6601, 0.1614, 0.601], ["N", 0.8262, 0.498, 0.6022], ["N", 0.004, 0.8371, 0.6017], ["N", 0.9917, 0.3321, 0.6003], ["Ga", 0.1662, 0.6669, 0.5586], ["Ga", 0.3321, 1.0, 0.5592], ["Ga", 0.1656, 0.1651, 0.5587], ["Ga", 0.3324, 0.4991, 0.5584], ["Ga", 0.5006, 0.8329, 0.5582], ["Ga", 0.4991, 0.3325, 0.5581], ["Ga", 0.6683, 0.6673, 0.5587], ["Ga", 0.8346, 0.0005, 0.5595], ["Ga", 0.6663, 0.1661, 0.5583], ["Ga", 0.8322, 0.5003, 0.5589], ["Ga", 0.0009, 0.8345, 0.5592], ["Ga", 0.9986, 0.3332, 0.558], ["N", 0.0, 0.5, 0.5448], ["N", 0.1667, 0.8333, 0.5448], ["N", 0.0, 0.0, 0.5448], ["N", 0.1667, 0.3333, 0.5448], ["N", 0.3333, 0.6667, 0.5448], ["N", 0.3333, 0.1667, 0.5448], ["N", 0.5, 0.5, 0.5448], ["N", 0.6667, 0.8333, 0.5448], ["N", 0.5, 0.0, 0.5448], ["N", 0.6667, 0.3333, 0.5448], ["N", 0.8333, 0.6667, 0.5448], ["N", 0.8333, 0.1667, 0.5448], ["Ga", 0.0, 0.5, 0.5019], ["Ga", 0.1667, 0.8333, 0.5019], ["Ga", 0.0, 0.0, 0.5019], ["Ga", 0.1667, 0.3333, 0.5019], ["Ga", 0.3333, 0.6667, 0.5019], ["Ga", 0.3333, 0.1667, 0.5019], ["Ga", 0.5, 0.5, 0.5019], ["Ga", 0.6667, 0.8333, 0.5019], ["Ga", 0.5, 0.0, 0.5019], ["Ga", 0.6667, 0.3333, 0.5019], ["Ga", 0.8333, 0.6667, 0.5019], ["Ga", 0.8333, 0.1667, 0.5019], ["N", 0.1667, 0.6667, 0.4878], ["N", 0.3333, 1.0, 0.4878], ["N", 0.1667, 0.1667, 0.4878], ["N", 0.3333, 0.5, 0.4878], ["N", 0.5, 0.8333, 0.4878], ["N", 0.5, 0.3333, 0.4878], ["N", 0.6667, 0.6667, 0.4878], ["N", 0.8333, 1.0, 0.4878], ["N", 0.6667, 0.1667, 0.4878], ["N", 0.8333, 0.5, 0.4878], ["N", 0.0, 0.8333, 0.4878], ["N", 1.0, 0.3333, 0.4878], ["Ga", 0.1667, 0.6667, 0.4449], ["Ga", 0.3333, 1.0, 0.4449], ["Ga", 0.1667, 0.1667, 0.4449], ["Ga", 0.3333, 0.5, 0.4449], ["Ga", 0.5, 0.8333, 0.4449], ["Ga", 0.5, 0.3333, 0.4449], ["Ga", 0.6667, 0.6667, 0.4449], ["Ga", 0.8333, 1.0, 0.4449], ["Ga", 0.6667, 0.1667, 0.4449], ["Ga", 0.8333, 0.5, 0.4449], ["Ga", 0.0, 0.8333, 0.4449], ["Ga", 1.0, 0.3333, 0.4449], ["N", 0.0, 0.5, 0.4308], ["N", 0.1667, 0.8333, 0.4308], ["N", 0.0, 0.0, 0.4308], ["N", 0.1667, 0.3333, 0.4308], ["N", 0.3333, 0.6667, 0.4308], ["N", 0.3333, 0.1667, 0.4308], ["N", 0.5, 0.5, 0.4308], ["N", 0.6667, 0.8333, 0.4308], ["N", 0.5, 0.0, 0.4308], ["N", 0.6667, 0.3333, 0.4308], ["N", 0.8333, 0.6667, 0.4308], ["N", 0.8333, 0.1667, 0.4308], ["Ga", 0.0, 0.5, 0.3879], ["Ga", 0.1667, 0.8333, 0.3879], ["Ga", 0.0, 0.0, 0.3879], ["Ga", 0.1667, 0.3333, 0.3879], ["Ga", 0.3333, 0.6667, 0.3879], ["Ga", 0.3333, 0.1667, 0.3879], ["Ga", 0.5, 0.5, 0.3879], ["Ga", 0.6667, 0.8333, 0.3879], ["Ga", 0.5, 0.0, 0.3879], ["Ga", 0.6667, 0.3333, 0.3879], ["Ga", 0.8333, 0.6667, 0.3879], ["Ga", 0.8333, 0.1667, 0.3879], ["N", 0.1667, 0.6667, 0.3738], ["N", 0.3333, 1.0, 0.3738], ["N", 0.1667, 0.1667, 0.3738], ["N", 0.3333, 0.5, 0.3738], ["N", 0.5, 0.8333, 0.3738], ["N", 0.5, 0.3333, 0.3738], ["N", 0.6667, 0.6667, 0.3738], ["N", 0.8333, 1.0, 0.3738], ["N", 0.6667, 0.1667, 0.3738], ["N", 0.8333, 0.5, 0.3738], ["N", 0.0, 0.8333, 0.3738], ["N", 1.0, 0.3333, 0.3738], ["H", 0.3333, 1.0, 0.3514], ["H", 0.1667, 0.1667, 0.3514], ["H", 0.3333, 0.5, 0.3514], ["H", 0.5, 0.8333, 0.3514], ["H", 0.6667, 0.6667, 0.3514], ["H", 0.6667, 0.1667, 0.3514], ["H", 0.8333, 0.5, 0.3514], ["H", 0.0, 0.8333, 0.3514], ["H", 1.0, 0.3333, 0.3514], ["Ga", 0.0027, 0.5046, 0.9992], ["Ga", 0.1723, 0.8333, 0.0006], ["Ga", 0.0062, 0.0037, 0.0027], ["Ga", 0.1668, 0.3309, 0.0019], ["Ga", 0.3467, 0.6612, 0.9998], ["Ga", 0.3311, 0.1643, 0.0011], ["Ga", 0.5041, 0.4939, 1.0], ["Ga", 0.6743, 0.8345, 0.9989], ["Ga", 0.5013, 0.9941, 0.9987], ["Ga", 0.6696, 0.3299, 0.0017], ["Ga", 0.842, 0.6716, 0.9994], ["Ga", 0.835, 0.1735, 0.0005], ["N", 0.1778, 0.667, 0.0125], ["N", 0.3384, 0.0005, 0.0136], ["N", 0.1689, 0.1668, 0.0162], ["N", 0.337, 0.4928, 0.0145], ["N", 0.5074, 0.8313, 0.0144], ["N", 0.5025, 0.3285, 0.0147], ["N", 0.6711, 0.6663, 0.0126], ["N", 0.8376, 0.0049, 0.0127], ["N", 0.6658, 0.1618, 0.0145], ["N", 0.8333, 0.5016, 0.0138], ["N", 0.0038, 0.8338, 0.0159], ["N", 0.0017, 0.3379, 0.0144], ["Ga", 0.1685, 0.6667, 0.0563], ["Ga", 0.3344, 0.0002, 0.0567], ["Ga", 0.1673, 0.1668, 0.0582], ["Ga", 0.334, 0.4993, 0.0572], ["Ga", 0.501, 0.8333, 0.0568], ["Ga", 0.5002, 0.3328, 0.0572], ["Ga", 0.6675, 0.6669, 0.0563], ["Ga", 0.8333, 0.0005, 0.0568], ["Ga", 0.6659, 0.1653, 0.0572], ["Ga", 0.8334, 0.5007, 0.0569], ["Ga", 0.0003, 0.8329, 0.0578], ["Ga", 0.0001, 0.3343, 0.0571], ["N", 0.0, 0.5, 0.0711], ["N", 0.1667, 0.8333, 0.0711], ["N", 0.0, 0.0, 0.0711], ["N", 0.1667, 0.3333, 0.0711], ["N", 0.3333, 0.6667, 0.0711], ["N", 0.3333, 0.1667, 0.0711], ["N", 0.5, 0.5, 0.0711], ["N", 0.6667, 0.8333, 0.0711], ["N", 0.5, 0.0, 0.0711], ["N", 0.6667, 0.3333, 0.0711], ["N", 0.8333, 0.6667, 0.0711], ["N", 0.8333, 0.1667, 0.0711], ["Ga", 0.0, 0.5, 0.114], ["Ga", 0.1667, 0.8333, 0.114], ["Ga", 0.0, 0.0, 0.114], ["Ga", 0.1667, 0.3333, 0.114], ["Ga", 0.3333, 0.6667, 0.114], ["Ga", 0.3333, 0.1667, 0.114], ["Ga", 0.5, 0.5, 0.114], ["Ga", 0.6667, 0.8333, 0.114], ["Ga", 0.5, 0.0, 0.114], ["Ga", 0.6667, 0.3333, 0.114], ["Ga", 0.8333, 0.6667, 0.114], ["Ga", 0.8333, 0.1667, 0.114], ["N", 0.1667, 0.6667, 0.1281], ["N", 0.3333, 1.0, 0.1281], ["N", 0.1667, 0.1667, 0.1281], ["N", 0.3333, 0.5, 0.1281], ["N", 0.5, 0.8333, 0.1281], ["N", 0.5, 0.3333, 0.1281], ["N", 0.6667, 0.6667, 0.1281], ["N", 0.8333, 1.0, 0.1281], ["N", 0.6667, 0.1667, 0.1281], ["N", 0.8333, 0.5, 0.1281], ["N", 0.0, 0.8333, 0.1281], ["N", 1.0, 0.3333, 0.1281], ["Ga", 0.1667, 0.6667, 0.171], ["Ga", 0.3333, 1.0, 0.171], ["Ga", 0.1667, 0.1667, 0.171], ["Ga", 0.3333, 0.5, 0.171], ["Ga", 0.5, 0.8333, 0.171], ["Ga", 0.5, 0.3333, 0.171], ["Ga", 0.6667, 0.6667, 0.171], ["Ga", 0.8333, 1.0, 0.171], ["Ga", 0.6667, 0.1667, 0.171], ["Ga", 0.8333, 0.5, 0.171], ["Ga", 0.0, 0.8333, 0.171], ["Ga", 1.0, 0.3333, 0.171], ["N", 0.0, 0.5, 0.1851], ["N", 0.1667, 0.8333, 0.1851], ["N", 0.0, 0.0, 0.1851], ["N", 0.1667, 0.3333, 0.1851], ["N", 0.3333, 0.6667, 0.1851], ["N", 0.3333, 0.1667, 0.1851], ["N", 0.5, 0.5, 0.1851], ["N", 0.6667, 0.8333, 0.1851], ["N", 0.5, 0.0, 0.1851], ["N", 0.6667, 0.3333, 0.1851], ["N", 0.8333, 0.6667, 0.1851], ["N", 0.8333, 0.1667, 0.1851], ["Ga", 0.0, 0.5, 0.228], ["Ga", 0.1667, 0.8333, 0.228], ["Ga", 0.0, 0.0, 0.228], ["Ga", 0.1667, 0.3333, 0.228], ["Ga", 0.3333, 0.6667, 0.228], ["Ga", 0.3333, 0.1667, 0.228], ["Ga", 0.5, 0.5, 0.228], ["Ga", 0.6667, 0.8333, 0.228], ["Ga", 0.5, 0.0, 0.228], ["Ga", 0.6667, 0.3333, 0.228], ["Ga", 0.8333, 0.6667, 0.228], ["Ga", 0.8333, 0.1667, 0.228], ["N", 0.1667, 0.6667, 0.2421], ["N", 0.3333, 1.0, 0.2421], ["N", 0.1667, 0.1667, 0.2421], ["N", 0.3333, 0.5, 0.2421], ["N", 0.5, 0.8333, 0.2421], ["N", 0.5, 0.3333, 0.2421], ["N", 0.6667, 0.6667, 0.2421], ["N", 0.8333, 1.0, 0.2421], ["N", 0.6667, 0.1667, 0.2421], ["N", 0.8333, 0.5, 0.2421], ["N", 0.0, 0.8333, 0.2421], ["N", 1.0, 0.3333, 0.2421], ["H", 0.3333, 1.0, 0.2645], ["H", 0.1667, 0.1667, 0.2645], ["H", 0.3333, 0.5, 0.2645], ["H", 0.5, 0.8333, 0.2645], ["H", 0.6667, 0.6667, 0.2645], ["H", 0.6667, 0.1667, 0.2645], ["H", 0.8333, 0.5, 0.2645], ["H", 0.0, 0.8333, 0.2645], ["H", 1.0, 0.3333, 0.2645], ["O", 0.1914, 0.0957, 0.9058], ["Al", 0.7711, 0.3899, 0.7727], ["B", 0.7444, 0.6394, 0.7708], ["O", 0.8929, 0.8901, 0.9055], ["O", 0.8358, 0.7835, 0.7567], ["O", 0.5, 0.9581, 0.9598], ["O", 0.1325, 0.2945, 0.9628], ["O", 0.9737, 0.5362, 0.9618], ["O", 0.3413, 0.7727, 0.7734], ["O", 0.9593, 0.7024, 0.7044], ["O", 0.526, 0.4684, 0.9601], ["O", 0.0832, 0.2724, 0.6513], ["Al", 0.2098, 0.5878, 0.7788], ["O", 0.2838, 0.007, 0.8031], ["B", 0.672, 0.7844, 0.6824], ["O", 0.0493, 0.4499, 0.9224], ["O", 0.7007, 0.1712, 0.8574], ["Al", 0.0005, 0.2926, 0.9384], ["O", 0.7142, 0.2109, 0.9167], ["Al", 0.6395, 0.6716, 0.8323], ["Al", 0.539, 0.0167, 0.8508], ["O", 0.8425, 0.5752, 0.766], ["O", 0.7889, 0.2675, 0.7496], ["Al", 0.6885, 0.5663, 0.882], ["O", 0.2329, 0.8738, 0.8961], ["B", 0.0292, 0.5519, 0.9339], ["O", 0.8352, 0.2282, 0.9602], ["Al", 0.8293, 0.2641, 0.8305], ["Al", 0.0287, 0.6494, 0.6752], ["Al", 0.1466, 0.0324, 0.797], ["O", 0.6041, 0.8413, 0.7603], ["Al", 0.915, 0.2235, 0.7384], ["Al", 0.493, 0.3016, 0.9447], ["O", 0.3601, 0.6729, 0.6545], ["O", 0.8435, 0.0468, 0.7359], ["Al", 0.5106, 0.4058, 0.7425], ["B", 0.0303, 0.8703, 0.9591], ["O", 0.3664, 0.4247, 0.9132], ["O", 0.2487, 0.4626, 0.7946], ["O", 0.3656, 0.6285, 0.8694], ["O", 0.6192, 0.571, 0.7565], ["Al", 0.4182, 0.5675, 0.675], ["O", 0.1505, 0.1772, 0.7112], ["O", 0.697, 0.8267, 0.6542], ["O", 0.0039, 0.3174, 0.7058], ["O", 0.1913, 0.8016, 0.6572], ["O", 0.5144, 0.952, 0.8137], ["O", 0.516, 0.8766, 0.8716], ["Al", 0.3256, 0.0548, 0.8961], ["O", 0.7173, 0.8686, 0.8243], ["O", 0.2525, 0.5651, 0.7367], ["O", 0.4708, 0.2057, 0.9134], ["Al", 0.5732, 0.8355, 0.8008], ["O", 0.3199, 0.2107, 0.6559], ["O", 0.2821, 0.4176, 0.6891], ["Al", 0.6206, 0.239, 0.8869], ["Al", 0.3717, 0.4698, 0.8771], ["O", 0.0401, 0.0032, 0.961], ["O", 0.1423, 0.6175, 0.6974], ["Al", 0.7855, 0.7904, 0.9326], ["O", 0.5906, 0.3118, 0.7579], ["O", 0.6455, 0.2888, 0.9604], ["O", 0.364, 0.7912, 0.7111], ["Al", 0.6057, 0.1775, 0.7403], ["O", 0.4866, 0.7345, 0.9126], ["Al", 0.5207, 0.8264, 0.946], ["O", 0.3352, 0.3644, 0.749], ["Al", 0.8907, 0.0025, 0.8284], ["O", 0.7394, 0.6541, 0.8026], ["O", 0.5466, 0.7054, 0.6955], ["O", 0.035, 0.0046, 0.6597], ["O", 0.4894, 0.6641, 0.8151], ["O", 0.0027, 0.1012, 0.8584], ["O", 0.697, 0.4183, 0.8841], ["Al", 0.9774, 0.7732, 0.7398], ["O", 0.687, 0.8429, 0.9566], ["O", 0.1431, 0.0853, 0.7596], ["B", 0.1139, 0.0683, 0.7307], ["Al", 0.2097, 0.3027, 0.7777], ["Al", 0.4818, 0.5687, 0.9341], ["Al", 0.3168, 0.5588, 0.829], ["Al", 0.0622, 0.5751, 0.8385], ["O", 0.0335, 0.5371, 0.7733], ["O", 0.0253, 0.1754, 0.9183], ["O", 0.0782, 0.7745, 0.7686], ["O", 0.0041, 0.3905, 0.8419], ["O", 0.1589, 0.1943, 0.809], ["O", 0.0604, 0.6705, 0.9194], ["B", 0.1245, 0.7407, 0.8939], ["Al", 0.3513, 0.8163, 0.6715], ["O", 0.5061, 0.4971, 0.6533], ["O", 0.8024, 0.1953, 0.6555], ["O", 0.0721, 0.6764, 0.8678], ["O", 0.7657, 0.3405, 0.8079], ["O", 0.2484, 0.3916, 0.8495], ["B", 0.4551, 0.7513, 0.8836], ["Al", 0.3789, 0.9402, 0.7896], ["O", 0.9112, 0.7073, 0.6545], ["O", 0.4836, 0.0167, 0.7565], ["O", 0.9845, 0.9157, 0.8155], ["O", 0.9839, 0.4858, 0.655], ["Al", 0.6293, 0.1458, 0.6693], ["Al", 0.1977, 0.3723, 0.724], ["Al", 0.4631, 0.8549, 0.7446], ["O", 0.5185, 0.369, 0.7061], ["O", 0.0514, 0.9367, 0.7183], ["Al", 0.4894, 0.3405, 0.6704], ["O", 0.6576, 0.6325, 0.9164], ["O", 0.2208, 0.6405, 0.8199], ["O", 0.8886, 0.7583, 0.9599], ["Al", 0.0178, 0.0508, 0.8937], ["O", 0.4188, 0.6537, 0.9625], ["O", 0.3245, 0.1977, 0.9611], ["Al", 0.8981, 0.7335, 0.8243], ["Al", 0.7598, 0.8717, 0.7393], ["B", 0.9977, 0.6377, 0.7809], ["O", 0.9012, 0.1592, 0.8162], ["B", 0.2426, 0.6493, 0.7164], ["Al", 0.0792, 0.2657, 0.836], ["O", 0.4919, 0.977, 0.6552], ["O", 0.5394, 0.5375, 0.8602], ["O", 0.98, 0.6416, 0.8134], ["O", 0.0786, 0.2978, 0.7553], ["O", 0.4528, 0.0955, 0.8676], ["Al", 0.1677, 0.1713, 0.9407], ["Al", 0.162, 0.1909, 0.6727], ["Al", 0.9474, 0.8453, 0.6838], ["B", 0.7254, 0.2383, 0.9447], ["O", 0.6011, 0.2814, 0.6537], ["Al", 0.9726, 0.3278, 0.6697], ["O", 0.143, 0.858, 0.9621], ["O", 0.7933, 0.6999, 0.8556], ["O", 0.6009, 0.1214, 0.7053], ["O", 0.7883, 0.8285, 0.7004]]}, "structure_after_r2scan": {"lattice_angstrom": [[9.567, 5.524, 0.0], [-9.567, 5.524, 0.0], [0.0, 0.0, 45.556]], "sites_fractional": [["Ga", 0.9925, 0.4982, 0.6147], ["Ga", 0.1637, 0.8312, 0.6173], ["Ga", 0.9991, 0.9982, 0.6191], ["Ga", 0.1532, 0.3263, 0.6138], ["Ga", 0.3293, 0.6619, 0.6145], ["Ga", 0.327, 0.1687, 0.6162], ["Ga", 0.4994, 0.4998, 0.6133], ["Ga", 0.6643, 0.8304, 0.6158], ["Ga", 0.4924, 0.9925, 0.6145], ["Ga", 0.6574, 0.3275, 0.6149], ["Ga", 0.8373, 0.6715, 0.6173], ["Ga", 0.826, 0.1648, 0.6159], ["N", 0.1628, 0.6642, 0.6016], ["N", 0.3285, 0.0005, 0.603], ["N", 0.1602, 0.163, 0.6015], ["N", 0.3261, 0.4938, 0.6018], ["N", 0.4973, 0.8291, 0.6011], ["N", 0.4941, 0.3307, 0.6007], ["N", 0.6687, 0.6666, 0.6015], ["N", 0.8332, 0.0008, 0.6034], ["N", 0.6587, 0.161, 0.6013], ["N", 0.8249, 0.4978, 0.6025], ["N", 0.0026, 0.8372, 0.6018], ["N", 0.9899, 0.3319, 0.6005], ["Ga", 0.1661, 0.6668, 0.5589], ["Ga", 0.3321, 0.0001, 0.5595], ["Ga", 0.1654, 0.1651, 0.559], ["Ga", 0.3321, 0.4991, 0.5587], ["Ga", 0.5004, 0.8331, 0.5585], ["Ga", 0.499, 0.3325, 0.5584], ["Ga", 0.6682, 0.6672, 0.5589], ["Ga", 0.8346, 0.0006, 0.5599], ["Ga", 0.666, 0.166, 0.5587], ["Ga", 0.8319, 0.5003, 0.5593], ["Ga", 0.0008, 0.8347, 0.5594], ["Ga", 0.9983, 0.3332, 0.5583], ["N", 0.0, 0.5, 0.5448], ["N", 0.1667, 0.8333, 0.5448], ["N", 0.0, 0.0, 0.5448], ["N", 0.1667, 0.3333, 0.5448], ["N", 0.3333, 0.6667, 0.5448], ["N", 0.3333, 0.1667, 0.5448], ["N", 0.5, 0.5, 0.5448], ["N", 0.6667, 0.8333, 0.5448], ["N", 0.5, 0.0, 0.5448], ["N", 0.6667, 0.3333, 0.5448], ["N", 0.8333, 0.6667, 0.5448], ["N", 0.8333, 0.1667, 0.5448], ["Ga", 0.0, 0.5, 0.5019], ["Ga", 0.1667, 0.8333, 0.5019], ["Ga", 0.0, 0.0, 0.5019], ["Ga", 0.1667, 0.3333, 0.5019], ["Ga", 0.3333, 0.6667, 0.5019], ["Ga", 0.3333, 0.1667, 0.5019], ["Ga", 0.5, 0.5, 0.5019], ["Ga", 0.6667, 0.8333, 0.5019], ["Ga", 0.5, 0.0, 0.5019], ["Ga", 0.6667, 0.3333, 0.5019], ["Ga", 0.8333, 0.6667, 0.5019], ["Ga", 0.8333, 0.1667, 0.5019], ["N", 0.1667, 0.6667, 0.4878], ["N", 0.3333, 1.0, 0.4878], ["N", 0.1667, 0.1667, 0.4878], ["N", 0.3333, 0.5, 0.4878], ["N", 0.5, 0.8333, 0.4878], ["N", 0.5, 0.3333, 0.4878], ["N", 0.6667, 0.6667, 0.4878], ["N", 0.8333, 1.0, 0.4878], ["N", 0.6667, 0.1667, 0.4878], ["N", 0.8333, 0.5, 0.4878], ["N", 0.0, 0.8333, 0.4878], ["N", 1.0, 0.3333, 0.4878], ["Ga", 0.1667, 0.6667, 0.4449], ["Ga", 0.3333, 1.0, 0.4449], ["Ga", 0.1667, 0.1667, 0.4449], ["Ga", 0.3333, 0.5, 0.4449], ["Ga", 0.5, 0.8333, 0.4449], ["Ga", 0.5, 0.3333, 0.4449], ["Ga", 0.6667, 0.6667, 0.4449], ["Ga", 0.8333, 1.0, 0.4449], ["Ga", 0.6667, 0.1667, 0.4449], ["Ga", 0.8333, 0.5, 0.4449], ["Ga", 0.0, 0.8333, 0.4449], ["Ga", 1.0, 0.3333, 0.4449], ["N", 0.0, 0.5, 0.4308], ["N", 0.1667, 0.8333, 0.4308], ["N", 0.0, 0.0, 0.4308], ["N", 0.1667, 0.3333, 0.4308], ["N", 0.3333, 0.6667, 0.4308], ["N", 0.3333, 0.1667, 0.4308], ["N", 0.5, 0.5, 0.4308], ["N", 0.6667, 0.8333, 0.4308], ["N", 0.5, 0.0, 0.4308], ["N", 0.6667, 0.3333, 0.4308], ["N", 0.8333, 0.6667, 0.4308], ["N", 0.8333, 0.1667, 0.4308], ["Ga", 0.0, 0.5, 0.3879], ["Ga", 0.1667, 0.8333, 0.3879], ["Ga", 0.0, 0.0, 0.3879], ["Ga", 0.1667, 0.3333, 0.3879], ["Ga", 0.3333, 0.6667, 0.3879], ["Ga", 0.3333, 0.1667, 0.3879], ["Ga", 0.5, 0.5, 0.3879], ["Ga", 0.6667, 0.8333, 0.3879], ["Ga", 0.5, 0.0, 0.3879], ["Ga", 0.6667, 0.3333, 0.3879], ["Ga", 0.8333, 0.6667, 0.3879], ["Ga", 0.8333, 0.1667, 0.3879], ["N", 0.1667, 0.6667, 0.3738], ["N", 0.3333, 1.0, 0.3738], ["N", 0.1667, 0.1667, 0.3738], ["N", 0.3333, 0.5, 0.3738], ["N", 0.5, 0.8333, 0.3738], ["N", 0.5, 0.3333, 0.3738], ["N", 0.6667, 0.6667, 0.3738], ["N", 0.8333, 1.0, 0.3738], ["N", 0.6667, 0.1667, 0.3738], ["N", 0.8333, 0.5, 0.3738], ["N", 0.0, 0.8333, 0.3738], ["N", 1.0, 0.3333, 0.3738], ["H", 0.3333, 1.0, 0.3514], ["H", 0.1667, 0.1667, 0.3514], ["H", 0.3333, 0.5, 0.3514], ["H", 0.5, 0.8333, 0.3514], ["H", 0.6667, 0.6667, 0.3514], ["H", 0.6667, 0.1667, 0.3514], ["H", 0.8333, 0.5, 0.3514], ["H", 0.0, 0.8333, 0.3514], ["H", 1.0, 0.3333, 0.3514], ["Ga", 0.0038, 0.5069, 0.9991], ["Ga", 0.1725, 0.8357, 0.0004], ["Ga", 0.0068, 0.0059, 0.0025], ["Ga", 0.1669, 0.333, 0.0017], ["Ga", 0.3472, 0.6636, 0.9997], ["Ga", 0.3319, 0.1673, 0.0008], ["Ga", 0.5048, 0.4968, 0.9999], ["Ga", 0.6745, 0.8364, 0.9988], ["Ga", 0.5024, 0.9969, 0.999], ["Ga", 0.6701, 0.3323, 0.0015], ["Ga", 0.843, 0.6741, 0.9991], ["Ga", 0.8355, 0.176, 0.0002], ["N", 0.1785, 0.6698, 0.0126], ["N", 0.3389, 0.0031, 0.0136], ["N", 0.1696, 0.169, 0.0161], ["N", 0.3376, 0.4951, 0.0144], ["N", 0.5082, 0.8334, 0.0145], ["N", 0.5033, 0.3312, 0.0147], ["N", 0.6724, 0.6688, 0.0126], ["N", 0.8382, 0.0073, 0.0126], ["N", 0.667, 0.1648, 0.0146], ["N", 0.8345, 0.5039, 0.0137], ["N", 0.0042, 0.8361, 0.0159], ["N", 0.0022, 0.34, 0.0145], ["Ga", 0.1687, 0.6671, 0.0562], ["Ga", 0.3345, 0.0006, 0.0565], ["Ga", 0.1674, 0.1671, 0.058], ["Ga", 0.334, 0.4995, 0.057], ["Ga", 0.5011, 0.8335, 0.0568], ["Ga", 0.5002, 0.333, 0.0571], ["Ga", 0.6677, 0.6671, 0.0562], ["Ga", 0.8334, 0.0009, 0.0565], ["Ga", 0.666, 0.1657, 0.0571], ["Ga", 0.8334, 0.501, 0.0567], ["Ga", 0.0003, 0.8331, 0.0576], ["Ga", 0.0001, 0.3346, 0.057], ["N", 0.0, 0.5, 0.0711], ["N", 0.1667, 0.8333, 0.0711], ["N", 0.0, 0.0, 0.0711], ["N", 0.1667, 0.3333, 0.0711], ["N", 0.3333, 0.6667, 0.0711], ["N", 0.3333, 0.1667, 0.0711], ["N", 0.5, 0.5, 0.0711], ["N", 0.6667, 0.8333, 0.0711], ["N", 0.5, 0.0, 0.0711], ["N", 0.6667, 0.3333, 0.0711], ["N", 0.8333, 0.6667, 0.0711], ["N", 0.8333, 0.1667, 0.0711], ["Ga", 0.0, 0.5, 0.114], ["Ga", 0.1667, 0.8333, 0.114], ["Ga", 0.0, 0.0, 0.114], ["Ga", 0.1667, 0.3333, 0.114], ["Ga", 0.3333, 0.6667, 0.114], ["Ga", 0.3333, 0.1667, 0.114], ["Ga", 0.5, 0.5, 0.114], ["Ga", 0.6667, 0.8333, 0.114], ["Ga", 0.5, 0.0, 0.114], ["Ga", 0.6667, 0.3333, 0.114], ["Ga", 0.8333, 0.6667, 0.114], ["Ga", 0.8333, 0.1667, 0.114], ["N", 0.1667, 0.6667, 0.1281], ["N", 0.3333, 1.0, 0.1281], ["N", 0.1667, 0.1667, 0.1281], ["N", 0.3333, 0.5, 0.1281], ["N", 0.5, 0.8333, 0.1281], ["N", 0.5, 0.3333, 0.1281], ["N", 0.6667, 0.6667, 0.1281], ["N", 0.8333, 1.0, 0.1281], ["N", 0.6667, 0.1667, 0.1281], ["N", 0.8333, 0.5, 0.1281], ["N", 0.0, 0.8333, 0.1281], ["N", 1.0, 0.3333, 0.1281], ["Ga", 0.1667, 0.6667, 0.171], ["Ga", 0.3333, 1.0, 0.171], ["Ga", 0.1667, 0.1667, 0.171], ["Ga", 0.3333, 0.5, 0.171], ["Ga", 0.5, 0.8333, 0.171], ["Ga", 0.5, 0.3333, 0.171], ["Ga", 0.6667, 0.6667, 0.171], ["Ga", 0.8333, 1.0, 0.171], ["Ga", 0.6667, 0.1667, 0.171], ["Ga", 0.8333, 0.5, 0.171], ["Ga", 0.0, 0.8333, 0.171], ["Ga", 1.0, 0.3333, 0.171], ["N", 0.0, 0.5, 0.1851], ["N", 0.1667, 0.8333, 0.1851], ["N", 0.0, 0.0, 0.1851], ["N", 0.1667, 0.3333, 0.1851], ["N", 0.3333, 0.6667, 0.1851], ["N", 0.3333, 0.1667, 0.1851], ["N", 0.5, 0.5, 0.1851], ["N", 0.6667, 0.8333, 0.1851], ["N", 0.5, 0.0, 0.1851], ["N", 0.6667, 0.3333, 0.1851], ["N", 0.8333, 0.6667, 0.1851], ["N", 0.8333, 0.1667, 0.1851], ["Ga", 0.0, 0.5, 0.228], ["Ga", 0.1667, 0.8333, 0.228], ["Ga", 0.0, 0.0, 0.228], ["Ga", 0.1667, 0.3333, 0.228], ["Ga", 0.3333, 0.6667, 0.228], ["Ga", 0.3333, 0.1667, 0.228], ["Ga", 0.5, 0.5, 0.228], ["Ga", 0.6667, 0.8333, 0.228], ["Ga", 0.5, 0.0, 0.228], ["Ga", 0.6667, 0.3333, 0.228], ["Ga", 0.8333, 0.6667, 0.228], ["Ga", 0.8333, 0.1667, 0.228], ["N", 0.1667, 0.6667, 0.2421], ["N", 0.3333, 1.0, 0.2421], ["N", 0.1667, 0.1667, 0.2421], ["N", 0.3333, 0.5, 0.2421], ["N", 0.5, 0.8333, 0.2421], ["N", 0.5, 0.3333, 0.2421], ["N", 0.6667, 0.6667, 0.2421], ["N", 0.8333, 1.0, 0.2421], ["N", 0.6667, 0.1667, 0.2421], ["N", 0.8333, 0.5, 0.2421], ["N", 0.0, 0.8333, 0.2421], ["N", 1.0, 0.3333, 0.2421], ["H", 0.3333, 1.0, 0.2645], ["H", 0.1667, 0.1667, 0.2645], ["H", 0.3333, 0.5, 0.2645], ["H", 0.5, 0.8333, 0.2645], ["H", 0.6667, 0.6667, 0.2645], ["H", 0.6667, 0.1667, 0.2645], ["H", 0.8333, 0.5, 0.2645], ["H", 0.0, 0.8333, 0.2645], ["H", 1.0, 0.3333, 0.2645], ["O", 0.1918, 0.1026, 0.9057], ["Al", 0.7688, 0.396, 0.7731], ["B", 0.7382, 0.6435, 0.7709], ["O", 0.8963, 0.8943, 0.906], ["O", 0.8301, 0.7875, 0.7572], ["O", 0.5051, 0.9653, 0.96], ["O", 0.1302, 0.2973, 0.9627], ["O", 0.9802, 0.5417, 0.9618], ["O", 0.3379, 0.777, 0.7734], ["O", 0.9545, 0.7021, 0.7048], ["O", 0.526, 0.4739, 0.9601], ["O", 0.0792, 0.2725, 0.6516], ["Al", 0.2072, 0.5928, 0.779], ["O", 0.2778, 0.0088, 0.8043], ["B", 0.6675, 0.783, 0.6828], ["O", 0.0504, 0.4534, 0.9219], ["O", 0.7001, 0.176, 0.8576], ["Al", 0.9988, 0.2958, 0.938], ["O", 0.7155, 0.2182, 0.9166], ["Al", 0.6362, 0.6769, 0.8323], ["Al", 0.5369, 0.0229, 0.8508], ["O", 0.8389, 0.5806, 0.7654], ["O", 0.7855, 0.2719, 0.7502], ["Al", 0.6866, 0.5712, 0.8816], ["O", 0.2337, 0.8817, 0.8951], ["B", 0.0346, 0.5575, 0.9336], ["O", 0.8346, 0.2324, 0.9602], ["Al", 0.8278, 0.2712, 0.8306], ["Al", 0.0248, 0.6506, 0.6756], ["Al", 0.1429, 0.0371, 0.7973], ["O", 0.6011, 0.8476, 0.7606], ["Al", 0.9116, 0.2278, 0.7392], ["Al", 0.4929, 0.3076, 0.9443], ["O", 0.356, 0.6707, 0.655], ["O", 0.8399, 0.0515, 0.7359], ["Al", 0.5068, 0.4086, 0.743], ["B", 0.0312, 0.8747, 0.9587], ["O", 0.3656, 0.4306, 0.9133], ["O", 0.2459, 0.4683, 0.795], ["O", 0.3639, 0.6354, 0.8697], ["O", 0.6131, 0.5743, 0.7566], ["Al", 0.4137, 0.5643, 0.6754], ["O", 0.1448, 0.177, 0.7118], ["O", 0.6913, 0.8255, 0.6545], ["O", 0.0005, 0.3203, 0.7064], ["O", 0.1873, 0.8016, 0.6571], ["O", 0.5102, 0.9564, 0.8139], ["O", 0.5133, 0.885, 0.8725], ["Al", 0.3259, 0.0623, 0.8955], ["O", 0.7147, 0.8752, 0.8245], ["O", 0.2479, 0.5655, 0.7369], ["O", 0.4706, 0.209, 0.9137], ["Al", 0.5707, 0.8418, 0.8011], ["O", 0.3169, 0.2103, 0.6563], ["O", 0.2763, 0.4135, 0.6891], ["Al", 0.6204, 0.2445, 0.8867], ["Al", 0.3694, 0.4761, 0.8772], ["O", 0.0409, 0.0076, 0.9612], ["O", 0.144, 0.6235, 0.6971], ["Al", 0.786, 0.7936, 0.9324], ["O", 0.5878, 0.3166, 0.7587], ["O", 0.6453, 0.2938, 0.9604], ["O", 0.3636, 0.7941, 0.7117], ["Al", 0.6022, 0.1822, 0.741], ["O", 0.4883, 0.7405, 0.9126], ["Al", 0.5219, 0.832, 0.9458], ["O", 0.3313, 0.3662, 0.7493], ["Al", 0.888, 0.0094, 0.8282], ["O", 0.7349, 0.6574, 0.8027], ["O", 0.5427, 0.7006, 0.6958], ["O", 0.033, 0.0058, 0.6602], ["O", 0.4864, 0.671, 0.8155], ["O", 0.9991, 0.1065, 0.8585], ["O", 0.6951, 0.4236, 0.8844], ["Al", 0.9682, 0.7694, 0.7405], ["O", 0.687, 0.8448, 0.9568], ["O", 0.1392, 0.0872, 0.7601], ["B", 0.1084, 0.068, 0.7313], ["Al", 0.2074, 0.3083, 0.7782], ["Al", 0.4825, 0.5749, 0.9339], ["Al", 0.3135, 0.5651, 0.8292], ["Al", 0.0588, 0.5812, 0.8386], ["O", 0.0308, 0.5411, 0.7738], ["O", 0.0224, 0.1772, 0.9184], ["O", 0.0763, 0.7784, 0.7686], ["O", 0.0019, 0.3972, 0.8424], ["O", 0.1571, 0.1999, 0.8095], ["O", 0.0698, 0.6785, 0.9198], ["B", 0.1259, 0.748, 0.8935], ["Al", 0.3443, 0.8129, 0.6723], ["O", 0.5017, 0.4942, 0.6537], ["O", 0.7987, 0.1943, 0.656], ["O", 0.0666, 0.6816, 0.868], ["O", 0.7648, 0.3494, 0.8085], ["O", 0.245, 0.3982, 0.85], ["B", 0.4538, 0.7582, 0.8837], ["Al", 0.3727, 0.943, 0.7901], ["O", 0.9074, 0.7087, 0.6549], ["O", 0.4781, 0.022, 0.7572], ["O", 0.9803, 0.9212, 0.8156], ["O", 0.9804, 0.4858, 0.6556], ["Al", 0.6253, 0.1438, 0.6702], ["Al", 0.1935, 0.3721, 0.7245], ["Al", 0.4607, 0.862, 0.7451], ["O", 0.5149, 0.3689, 0.7066], ["O", 0.0445, 0.936, 0.7191], ["Al", 0.4864, 0.3387, 0.6711], ["O", 0.6577, 0.6366, 0.9163], ["O", 0.2178, 0.6472, 0.8202], ["O", 0.8894, 0.762, 0.9599], ["Al", 0.0168, 0.0551, 0.8934], ["O", 0.419, 0.6594, 0.9625], ["O", 0.3246, 0.2041, 0.9611], ["Al", 0.8946, 0.7392, 0.8241], ["Al", 0.7561, 0.877, 0.7398], ["B", 0.9973, 0.6432, 0.7813], ["O", 0.8993, 0.1666, 0.8162], ["B", 0.2412, 0.6516, 0.7168], ["Al", 0.0768, 0.2723, 0.8361], ["O", 0.4876, 0.9752, 0.6559], ["O", 0.5368, 0.5434, 0.8604], ["O", 0.9767, 0.6474, 0.8134], ["O", 0.0751, 0.2997, 0.7558], ["O", 0.4531, 0.1048, 0.8672], ["Al", 0.1668, 0.1755, 0.9405], ["Al", 0.1608, 0.1947, 0.6735], ["Al", 0.9443, 0.8474, 0.6845], ["B", 0.7253, 0.2439, 0.9446], ["O", 0.5979, 0.2796, 0.6542], ["Al", 0.9687, 0.3274, 0.6703], ["O", 0.1445, 0.8641, 0.9623], ["O", 0.7908, 0.7048, 0.8555], ["O", 0.5971, 0.1235, 0.7062], ["O", 0.7842, 0.8317, 0.7007]]}, "definitions": "The barrier for holes is the channel's valence edge less the insulator's, and that for electrons is the insulator's conduction edge less the channel's. By our own rule, the glass's valence edge passes over one filled level for every 20 anions, which in oxides usually puts it 0.2 to 0.7 eV under the highest, and with nitrogen can put it further. Its conduction edge passes over up to as many empty levels that are spread over fewer than ten atoms.", "run_times": ["r²SCAN and HSE06 on the channel's crystal (4 atoms): 11 s on 16 vCPUs (Intel Xeon).", "melt, quench and vibrations of the glass with PET-MAD, 6 runs (125 atoms): 2,218 to 2,417 s each on 4 vCPUs (AMD EPYC).", "r²SCAN relaxation of the glass in the DFT code, 6 runs (125 atoms): 104 to 280 s each on 16 vCPUs (AMD EPYC).", "levels of the glass in the DFT code, once with HSE06 and twice with dielectric-dependent PBE0, 6 runs (125 atoms): 142 to 406 s each on 16 vCPUs (AMD EPYC, Intel Xeon).", "melt and quench of the insulator on the channel with PET-MAD, 10 runs (302 atoms): 842 to 2,410 s each on 16 vCPUs (AMD EPYC, Intel Xeon).", "r²SCAN relaxation of the stack in the DFT code, 10 runs (392 atoms): 344 to 1,268 s each on 16 vCPUs (AMD EPYC, Intel Xeon)."]}